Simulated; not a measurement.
{"formula": "Tl3UNp2S6", "space_group": "C2/m", "property": "band gap", "method": {"name": "HSE06, without phonons or spin–orbit coupling", "program": "dft", "known_error": "We have no test on such magnets, and in our tests on four magnetic dioxides of actinides HSE06 missed the measured gap by 0.3 eV on average."}, "notes": ["The least direct gap is taken within one spin.", "Spin–orbit coupling, which is left out, may narrow this gap.", "In our tests on 202 insulators with thallium, it took 0.15 eV off the gap in the median, and up to 1.0.", "HSE06 with spin–orbit coupling isn't set up here for magnets.", "Coordinates of k are in the reciprocal axes of the conventional cell.", "The remaining notes are on the crystal's structure and ground state.", "A partly filled 5f shell has several states in r²SCAN, and a calculation can end in one that is up to 0.1 eV per atom above the lowest, with another gap and another ranking of the magnetic orders.", "The ground state's moments on uranium and neptunium are the spins alone, without the orbital moments that spin–orbit coupling brings. The real moments on uranium and neptunium, and their order, may be quite different, or they may vanish.", "r²SCAN puts the filled 5f levels of uranium and neptunium too high and the empty ones too low, so the real gap may be much wider than r²SCAN's.", "r²SCAN+rVV10 can choose the wrong magnetic order, or give one to a crystal that really has none."], "caution": "The crystal's structure or ground state is in some doubt; see the notes after the results.", "structure": {"cell": {"a": 7.111, "b": 12.303, "c": 7.796, "beta": 107.62}, "sites": [["Tl", "2a", 0, 0, 0], ["Tl", "4g", 0, 0.3331, 0], ["U", "2d", 0, 0.5, 0.5], ["Np", "4h", 0, 0.1669, 0.5], ["S", "4i", 0.2366, 0, 0.7035], ["S", "8j", 0.2334, 0.3341, 0.7036]], "relaxed_in": "r²SCAN+rVV10", "starting_structure": "a calculated one from the Alexandria database"}, "values": {"band_gap_eV": 1.08, "gap_type": "indirect", "valence_top_at": "zone-boundary point k = (0.5, 0.5, 0)", "conduction_bottom_at": "zone-boundary point k = (0.5, 0.5, −0.5)", "least_direct_gap_eV": 1.14, "least_direct_gap_at": "zone-boundary point k = (0.5, 0.5, −0.5)", "band_gap_with_spin_orbit_eV": null}, "ground_state": {"method": "r²SCAN+rVV10", "program": "dft", "energy_above_hull_meV_per_atom": 41, "band_gap_eV": 0.44, "magnetic_order": "ferromagnetic", "kind_of_order_is_decided_in_this_method": false}, "notes_on_the_results": {"notes": ["Both edges belong to the majority spin.", "The remaining notes are on the crystal's structure and ground state.", "The magnetic order is undecided, since an order that lay near or below parallel spins in rougher runs has no final run on this structure.", "A distortion to a lower symmetry shifts atoms by up to 0.02 Å, which is averaged out in the structure that is given."]}, "run_times": {"this_property": ["HSE06 single point with band energies, 2 runs (12 atoms, 3×3×3 k-mesh, bands at 10 k-points, spin-polarised): 16 to 36 min each on 16 vCPUs (Intel Xeon).", "PBEsol+U single point, 2 runs (12 atoms, 8 k-points, spin-polarised): 23 s to 3.4 min each on 4 vCPUs (Intel Xeon).", "PBEsol+U search for the lowest filling of the orbitals (12 atoms, 8 k-points, spin-polarised, light settings): 3.6 min on 4 vCPUs (Intel Xeon).", "Together these used 14 vCPU-hours."]}}